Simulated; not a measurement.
{"formula": "Ca2MnGa3", "space_group": "P6_3/mmc", "property": "plasma frequency and Fermi velocity", "method": {"name": "r²SCAN", "program": "The DFT code and BoltzTraP2 26.3.1", "known_error": "In our tests on 28 metals, its plasma frequencies missed the measured ones by 13% in the median and were mostly too high, most of all in the magnets Fe and FeSn, at 1.7 and 2.6 times the measured."}, "notes": ["BoltzTraP2 interpolated the bands from 1344 irreducible k-points. The sums over the Fermi surface are at 300 K, without spin–orbit coupling, averaged over magnetic domains. The plasma frequency is Drude's, unscreened. All electrons are taken to have one mean free path λ, which isn't calculated. Correlations that make electrons heavier are left out.", "These are the figures of the magnetic order that is given, and can change much with that order.", "The remaining notes are on the crystal's structure and ground state.", "r²SCAN can give a metal moments that are too large, or that the real one lacks, and can choose the wrong order."], "caution": "The crystal's structure or ground state is in some doubt; see the notes after the results.", "values": {"plasma_frequency_eV": 3.65, "rms_fermi_velocity_1e5_m_per_s": 5.71, "resistivity_times_mean_free_path_1e-16_ohm_m2": 22.4, "lowest_plasma_frequency_eV": 2.11, "highest_plasma_frequency_eV": 4.22, "resistivity_times_mean_free_path_along_best_axis_1e-16_ohm_m2": 17.5, "resistivity_times_mean_free_path_along_worst_axis_1e-16_ohm_m2": 50.7}, "structure": {"cell": {"a": 5.681, "c": 8.645}, "sites": [["Ca", "4f", "1/3", "2/3", 0.0584], ["Mn", "2a", 0, 0, 0], ["Ga", "6h", 0.8349, 0.6698, 0.25]], "relaxed_in": "r²SCAN", "starting_structure": "a calculated one from the Alexandria database"}, "ground_state": {"method": "r²SCAN", "program": "dft", "energy_above_hull_meV_per_atom": 18, "magnetic_order": "antiferromagnetic"}, "notes_on_the_results": {"notes": ["The plasma frequency is 4.22 eV in the ab plane and 2.11 along c, with a root mean square of 3.65. On their own k-mesh, these sums have 0.32 states per eV and atom at the Fermi level.", "The resistivity times λ is 17.5 × 10⁻¹⁶ Ω m² in the ab plane and 50.7 along c, with a harmonic mean of 22.4.", "The remaining notes are on the crystal's structure and ground state.", "A non-collinear magnetic order, of which none was calculated, is likely to be lower.", "In its magnetic order, a distortion strains the crystal by up to 0.3% and shifts atoms by up to 0.03 Å, which is averaged out in the structure that is given."]}, "run_times": {"this_property": ["r²SCAN single point with band energies, 11 runs (24 atoms, 200 k-points, spin-polarised): from 65 s (bands at 90 k-points) to 7.0 min (bands at 320 k-points) on 16 vCPUs, summing to 30 min.", "BoltzTraP2, band interpolation and Boltzmann transport, 5 runs (24 atoms): from 4 s (20 bands, 36 irreducible k-points) to 13 s (22 bands, 1,344 irreducible k-points) on 4 vCPUs (AMD EPYC), summing to 35 s.", "Together these used 8.0 vCPU-hours."]}}